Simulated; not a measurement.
{"formula": "TaMn2FeC", "space_group": "P4/mmm", "property": "magnetic ordering temperature, exchange couplings and magnons", "method": {"name": "r²SCAN linear response, with a classical Monte Carlo", "program": "The DFT code and UppASD 6.0.2"}, "notes": ["The spins are turned slightly, with all the electrons free to relax, and the energy is mapped on E = −Σ J e·e over pairs of unit vectors, so a positive J favours parallel spins.", "The model leaves out anisotropy, which can hold a collinear order against a small gain.", "The Curie–Weiss temperature is much rougher than an ordering temperature, and can have the wrong sign where couplings compete.", "A coupling's neighbours are the number of such pairs that an atom of its first site has, on average.", "The values leave out spin–orbit coupling.", "The remaining notes are on the crystal's structure and ground state.", "r²SCAN puts the magnetic metals Cr, Fe and Co too low in energy beside many of their compounds, so one that has been made can seem unstable, most of all where that element is among its competing phases.", "r²SCAN can give a metal moments that are too large, or that the real one lacks, and can choose the wrong order."], "caution": "Some of these results are doubtful; see the notes after them.", "structure": {"cell": {"a": 3.819, "c": 3.842}, "sites": [["Ta", "1a", 0, 0, 0], ["Mn", "2e", 0, 0.5, 0.5], ["Fe", "1c", 0.5, 0.5, 0], ["C", "1d", 0.5, 0.5, 0.5]], "relaxed_in": "r²SCAN", "starting_structure": "a calculated one from the Alexandria database"}, "values": {"curie_temperature_K": null, "mean_field_temperature_K": null, "curie_weiss_temperature_K": -337, "model_keeps_the_order": false, "magnon_bandwidth_meV": null, "mean_spins_with_what_they_induce_μB": {"Mn": 0.84, "Fe": 1.39}, "chief_couplings": [{"pair": "Mn–Mn", "distance_Å": 2.7, "neighbours": 4, "spins": "parallel", "J_meV": -14.7}, {"pair": "Mn–Mn", "distance_Å": 3.82, "neighbours": 2, "spins": "parallel", "J_meV": -10.2}, {"pair": "Mn–Mn", "distance_Å": 3.82, "neighbours": 2, "spins": "parallel", "J_meV": -3.3}, {"pair": "Mn–Mn", "distance_Å": 3.84, "neighbours": 2, "spins": "parallel", "J_meV": 1.6}, {"pair": "Mn–Mn", "distance_Å": 5.4, "neighbours": 4, "spins": "parallel", "J_meV": 10.6}, {"pair": "Mn–Mn", "distance_Å": 5.42, "neighbours": 4, "spins": "parallel", "J_meV": 5.1}, {"pair": "Mn–Mn", "distance_Å": 5.42, "neighbours": 4, "spins": "parallel", "J_meV": 3.2}, {"pair": "Mn–Fe", "distance_Å": 2.71, "neighbours": 4, "spins": "opposed", "J_meV": -22.4}, {"pair": "Fe–Fe", "distance_Å": 3.82, "neighbours": 4, "spins": "parallel", "J_meV": -11.4}, {"pair": "Fe–Fe", "distance_Å": 3.84, "neighbours": 2, "spins": "parallel", "J_meV": 10.1}, {"pair": "Fe–Fe", "distance_Å": 5.42, "neighbours": 8, "spins": "parallel", "J_meV": 6.7}]}, "ground_state": {"method": "r²SCAN", "program": "dft", "energy_above_hull_meV_per_atom": 287, "magnetic_order": "ferrimagnetic"}, "notes_on_the_results": {"notes": ["In this calculation it is a metal. The moment on Ta (0.18 μB) counts as induced, and not as a spin. Induced moments are by Hirshfeld's partitioning.", "All of one atom's couplings add up to: Mn +63.8, Fe +191 meV. In such a sum each counts as positive where it favours this order. The model fades them out between 12 and 24 Å, and each sum is of the faded ones, though the chief couplings are given whole. In the model, parallel spins lie 100 meV per spin above this order, with the structure held.", "Cooled in UppASD, the model ends in another collinear order, 15 meV per spin below this order. That gain is 21.8% of the cooled state's energy. In that state the Mn–Mn pairs at 2.70 Å that are parallel in this order have a mean cosine of 0.00, and the Mn–Fe pairs at 2.71 Å that are opposed in this order have a mean cosine of 0.00.", "In a classical Monte Carlo (UppASD) the cooled state orders at 396 K, against 584 K in mean field. Since that state isn't the collinear order that was calculated, neither of its temperatures is given as a value. Couplings from small turns may not hold so far from the calculated order, so they suggest only that turning some spins would lower it. Pairs with the small moments of Mn carry 82% of the couplings. Such moments change their size as they turn, which the model leaves out, so the temperatures are rough. In a ferrimagnet the Curie–Weiss temperature describes only the susceptibility far above the transition, and says little about the transition itself.", "The response is on a k-mesh of 1,458 points, with a smearing of 0.1 eV.", "A metal's distant couplings converge slowly. In our test on 142 metals of up to 16 atoms, by the force theorem, a k-mesh 1.5 times as fine, with the couplings faded out by 36 Å, changed the mean-field temperature by a median 1%. It changed those stiffnesses and magnon speeds that we would give as values by a median 3%, and one in ten by over 14%, and it reversed the order's stability against small turns in 9 of the metals."]}, "run_times": {"this_property": ["r²SCAN single point (5 atoms, 250 k-points, spin-polarised, light settings): 3 s on 4 vCPUs (AMD EPYC).", "r²SCAN single point with exchange couplings (5 atoms, 1,458 k-points, spin-polarised): 14 min on 4 vCPUs (Intel Xeon).", "UppASD, classical Heisenberg Monte Carlo temperature scan with the model's ground state (3 spins and 4,602 couplings per cell, supercells of some thousands of spins): 21 min on 4 vCPUs (Intel Xeon).", "Together these used 2.4 vCPU-hours."]}}